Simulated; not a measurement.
{"formula": "CdZn3S4", "space_group": "P-43m", "property": "point defect", "of": {"defect": "F on S's site"}, "method": {"name": "HSE06 supercell at one k-point, with the atoms held where r²SCAN left them after a search in PBEsol, and corrected for its size", "program": "VASP 6.6.1, with our DFT code for the band gap and the permittivities, and pydefect 0.10.1 for the correction", "known_error": "Twenty donors' levels were 0.13 eV from measured ones on average, but the eight deeper than 0.1 eV were 0.3 off and the worst 1.2."}, "notes": ["Charges from +1 to −1 were calculated, in a supercell of 48 atoms whose images lie 9.5 Å apart. There, at one mean-value k-point, away from Γ, VASP relaxed twelve defect structures with PBEsol, and then, with r²SCAN, the best at each charge that the defect held. A relaxation stops, often at its first step in the second functional, once it is predicted to gain under 4 meV more in the first or 8 meV in the second, and that gain is counted. One that runs out of steps may have up to 50 meV left. The size correction (after Kumagai and Oba) uses a static permittivity of 8.8.", "Only the nearest neighbours are listed, so longer bonds may be left out.", "The remaining notes are on the crystal's structure and ground state.", "The gap in r²SCAN is typically 20 to 30% too narrow, by our tests."], "caution": "Some of these results are doubtful; see the notes after them.", "values": {"host_band_gap_eV": 2.94, "stable_charges": null, "transition_levels": [{"charges": "+1/-1", "above_valence_band_eV": null, "below_conduction_band_eV": null}]}, "structure": {"cell": {"a": 5.511}, "sites": [["Cd", "1a", 0, 0, 0], ["Zn", "3c", 0, 0.5, 0.5], ["S", "4e", 0.2625, 0.2625, 0.2625]], "relaxed_in": "r²SCAN", "starting_structure": "a calculated one from the Materials Project"}, "ground_state": {"method": "r²SCAN", "program": "our DFT code", "energy_above_hull_meV_per_atom": 18, "magnetic_order": "none"}, "notes_on_the_results": {"notes": ["VASP then ran HSE06 on four of the defect's structures and on the perfect cell, with the atoms held. Those are the states that were stable in r²SCAN or might become so, and the hybrid hasn't tested any other charge. The valence-band top is the perfect cell's highest level, moved by r²SCAN's step from its k-point to the true top, and the gap of 2.9 eV is HSE06's by our DFT code.", "As the Fermi level rises through the gap, the defect's charge seems to go from +1 to −1. (+1/−1) isn't settled: at a charge of 0, the study in r²SCAN, with self-interaction taken out, traps its electron, and the hybrid binds it less than that study does, and by under 0.6 eV if at all, on a structure from that study. Whatever that state's energy, the charges +1 and −1 cross 2.43 eV above the valence-band top and 0.51 eV below the conduction-band bottom, so the donor level is at least that deep. The charge of −1 may not be stable at all, since the state at a charge of 0 may lie lower.", "Counting from the valence-band top, the study from r²SCAN's energies, in the same gap, has (+1/−1) at 2.30 eV.", "At a charge of +1, it has 2 Zn at 2.16 to 2.19 Å and 1 Cd at 2.41 Å, where S had 3 Zn at 2.35 Å and 1 Cd at 2.51 Å (of which 1 Zn is now 3.51 Å away), and lies 0.6 Å off the site. At a charge of −1, it has 2 Zn at 2.03 Å and 1 Cd at 2.60 Å, where S had 3 Zn at 2.35 Å and 1 Cd at 2.51 Å (of which 1 Zn is now 3.33 Å away), and lies 1.3 Å off the site, and one Cd atom has moved 0.9 Å towards the defect's site.", "These further numbers aren't settled. A state at a charge of 0 isn't counted, since a carrier is bound less than in r²SCAN with its self-interaction taken out. If it is counted, then by HSE06's own states, at +1, 0 and −1, the metastable (+1/0) lies 0.25 eV below the conduction-band bottom.", "HSE06 often makes so wide a gap too narrow, by a few tenths of an eV or, in the widest, by over 2 eV, so levels may lie further from one edge or both than is given, and one just inside the true gap may be missed."]}, "run_times": {"this_property": ["Our DFT code, r²SCAN single point (8 atoms, 54 k-points): 9 s on 4 vCPUs (Intel Xeon).", "Our DFT code, HSE06 single point with band energies (8 atoms, 54 k-points, bands at 1 k-point): 18 s on 16 vCPUs (AMD EPYC).", "Our DFT code, r²SCAN single point with band energies (8 atoms, 108 k-points, bands at 4 k-points): 9 s on 4 vCPUs (AMD EPYC).", "Our DFT code, r²SCAN DFPT Γ-point phonons, permittivity and Born charges with their ground state (8 atoms, 5×5×5 k-mesh, further k-points of its own for the field's response): 16 s on 16 vCPUs (AMD EPYC).", "pydefect, finite-size charge corrections, 19 runs: 2 to 4 s each on 4 vCPUs, summing to 46 s.", "Its runs, timed or not, include those on the perfect crystal, and the semilocal search for the defect's structures."]}}